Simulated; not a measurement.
{"formula": "Sr3Sn2O7", "space_group": "Cmcm", "property": "barrier to an atom's migration", "of": {"atom": "O", "mechanism": "interstitial", "path": "the easiest"}, "method": {"name": "HSE06 in a supercell, on paths from nudged elastic bands in the learned potential PET-MAD", "program": "The DFT code, with UPET 0.3.1 and ASE 3.30 for the paths", "known_error": "In our tests on 21 barriers of charged defects in insulators, nearly all of them vacancies, HSE06 missed the measured one by 0.16 eV on average and was too low in 17, where r²SCAN missed by 0.13 eV; none of those defects was neutral."}, "notes": ["The barrier is the least energy, above the lowest form of one isolated interstitial, at which the hops that were found join into an endless path. The energy to make the interstitial, its binding to other defects, and zero-point motion are left out.", "The supercell has 96 atoms and repeats every 8.1 Å, with the crystal's lattice held. The supercell is neutral, but its interstitial may pass charge to the crystal's bands, and a real one may be charged. The lattice is r²SCAN's, and HSE06's own could give another barrier.", "The potential's own figures and the hops' lengths come from structures that the learned potential PET-MAD relaxed and DFT didn't. The potential was trained on r²SCAN.", "HSE06 samples the supercell's whole zone with one special k-point.", "For such a defect a potential can be much farther from DFT than for a simple ion in a salt.", "The search follows a limited number of forms and hops, and can miss a lower path.", "Fixed settings of the search for hops, unless a run says otherwise: BFGS relaxes the defect's forms to 0.015 eV/Å or for 150 steps, whichever comes first. Each hop is first relaxed halfway along, in up to 5 of the roomiest ways past the atoms in between. Only hops that may bear on a barrier, and a few more, get a band, by one of those ways. Another way gets one only if its middle lies below that band's top, so a lower way can be missed. A band starts with 5 to 9 images between its ends, and has springs of 1 eV/Å² and the improved tangent. FIRE moves it to 0.3 eV/Å or for 25 steps, and then, with its top image climbing and looser limits for the others, to 0.04 eV/Å or for 80 steps. A band that passes a resting place is split there. A top image that hasn't settled is then moved on its own, by BFGS. A hop is given up if its ends relax to other places, if over 0.12 eV/Å is left on its top image, or if an atom jumps over 2.2 Å between images. In a larger cell BFGS relaxes each form and saddle to 0.01 eV/Å or for 110 steps, with a saddle kept from moving along its band. Any band still running 120 minutes into the search is stopped, and so is any relaxation at 180 minutes.", "Fixed settings of DFT's correction of a hop: it takes up to 10 quasi-Newton steps, which start from the potential's force constants and move no atom over 0.2 Å. They end once the next is predicted to change the energy by under 0.02 eV, or 0.06 after the last that is allowed, and that change is added. A saddle whose first forces reach 0.15 eV/Å (rms) is also tested by a step off it, if any step is left. HSE06 takes its own such steps after the semilocal functional's, from that one's geometry and force constants wherever it has settled the cell.", "The values leave out spin–orbit coupling.", "The remaining notes are on the crystal's structure and ground state.", "The gap in r²SCAN is typically 20 to 30% too narrow, by our tests."], "caution": "Some of these results are doubtful; see the notes after them.", "structure": {"cell": {"a": 20.539, "b": 5.798, "c": 5.722}, "sites": [["Sr", "4c", 0, 0.2468, 0.25], ["Sr", "8g", 0.1868, 0.2387, 0.25], ["Sn", "8g", 0.0985, 0.7489, 0.25], ["O", "4c", 0, 0.6836, 0.25], ["O", "8e", 0.0843, 0, 0], ["O", "8e", 0.3898, 0, 0], ["O", "8g", 0.197, 0.8036, 0.25]], "relaxed_in": "r²SCAN", "starting_structure": "a calculated one from the Materials Project"}, "values": {"barrier_eV": 1.57, "path_crosses_the_crystal": "along b", "hops_calculated_in_DFT": [{"between": "form A and form A", "atoms_move_in_step": false, "atoms_move_by_Å": [2.98, 1.04], "saddle_above_the_lowest_form_eV": 1.57}, {"between": "form B and form B", "length_Å": 1.95, "direction": "in the bc plane", "saddle_above_the_lowest_form_eV": 1.59}], "energy_above_the_lowest_form_eV": {"form A": 0.0, "form B": 0.1}, "neighbours_of_the_atom_that_moves_farthest": {"at_the_limiting_saddle": "2 Sr at 2.27 to 2.32 Å and 2 O at 1.92 to 1.95 Å", "nearest_other_atom_there": "Sr at 2.87 Å", "nearest_Sr_there_had_they_not_moved": "1.88 to 2.09 Å", "nearest_Sr_when_it_is_on_its_lattice_site": "2 at 2.42 to 2.53 Å"}, "by_the_learned_potential_alone": {"barrier_without_size_correction_eV": 1.28, "energies_along_the_limiting_hop_without_size_correction_eV": [0.0, 0.18, 0.24, 0.5, 1.28, 0.28, 0.03], "limiting_hop_bows_by_Å": 0.9}}, "ground_state": {"method": "r²SCAN", "program": "dft", "energy_above_hull_meV_per_atom": 1, "magnetic_order": "none"}, "notes_on_the_results": {"notes": ["In PET-MAD the perfect supercell is slightly unstable: relaxed from small random shifts, its atoms end up to 0.22 Å from their sites, and its energy falls by 1.5 meV per atom, or 0.14 eV in all. The hops are those of the distorted supercell, with one of each kind standing for the rest, though sites that should be alike differ by 0.03 eV.", "As the potential relaxes it in this supercell, without DFT, the interstitial can rest in several forms. Form A is at (0.22, 0.10, 0.62), with 1 O at 1.48 Å. Form B, which is 0.12 eV higher, is at (0.22, 0.63, 0.11), with 1 O at 1.48 Å.", "The barrier isn't corrected for the strain between the defect and its periodic copies, which is often worth 0.1 eV. The potential's correction, from a cell of 288 atoms (11.6 Å), wasn't applied, since not every form and saddle could be followed into that cell.", "For comparison, r²SCAN by the DFT code puts the limiting saddle 1.19 eV above the same form of the interstitial, in the same supercell, where HSE06 has 1.57. r²SCAN's forces were already small for the interstitial, which it left as the potential had relaxed it.", "The interstitial and the saddle were both started with a spin, and ended with none.", "On the interstitial as the potential had relaxed it, HSE06 found forces of 0.12 eV/Å (rms), and took 1 step, which moved atoms by up to 0.04 Å. On the saddle as r²SCAN had relaxed it, HSE06 found forces of 0.07 eV/Å (rms), and took 1 step, which moved atoms by up to 0.06 Å.", "Of 11 candidate hops, the potential has a finished band for 6. With no correction for the cell's size, it has the limiting hop's top at 1.28 eV. The lowest hops that this calculation left to the potential are one from form A to form B, in which 2 atoms move together, by 1.38 and 1.04 Å, with its top at 0.28 eV; another from form A to form B, in which 2 atoms move together, by 1.38 and 1.04 Å, at 0.28 eV; one from form B to form B, in which 2 atoms move together, by 1.38 and 1.38 Å, at 0.29 eV.", "In the supercell the potential has 1.28 eV for the saddle that limits its own easiest path, and on the same structures, with no atom moved, a second potential, PET-OMat, has 1.05 eV."]}, "run_times": {"this_property": ["HSE06 single point, 9 runs: from 17 s (24 atoms, 15 k-points) to 4.8 min (97 atoms, 1 k-point, spin-polarised) on 16 vCPUs (AMD EPYC), summing to 28 min.", "r²SCAN single point (24 atoms, 15 k-points): 10 s on 4 vCPUs (AMD EPYC).", "r²SCAN single point, 5 runs (97 atoms, 1 k-point, spin-polarised): 20 to 28 s each on 16 vCPUs (AMD EPYC), summing to 1.9 min.", "The learned potential PET-MAD, relaxations and nudged elastic bands for an interstitial's hops, then single points of the smaller cell in PET-OMat (97 atoms, at least 6 paths, minima and saddles relaxed again with 289 atoms): 2.1 h on 16 vCPUs (AMD EPYC).", "The learned potential PET-MAD, finite-difference Hessian to precondition DFT's steps, 4 runs (97 atoms): 1.9 to 2.3 min each on 4 vCPUs (AMD EPYC), summing to 8.7 min.", "Together these used 42 vCPU-hours."]}}